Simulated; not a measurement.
{"formula": "CsLuAgTe3", "space_group": "Cmcm", "property": "orbital make-up of the electronic states", "method": {"name": "r²SCAN+rVV10, with Löwdin's projections of the states", "program": "our DFT code", "known_error": "In our tests on 61 crystals, our DFT code and VASP agreed within 0.05 eV on a centre and 1 point on a share nine times in ten, but another choice of orbitals often changes a share by 10 to 60% of itself, and typically moves a centre by 0.1 eV, or by 0.3 for an early metal's d and 0.7 for a metal's p."}, "notes": ["Our DFT code projects the states on free atoms' orbitals, made orthogonal by Löwdin's method, and our own script averages over energy, so counts and shares are approximate.", "A shell's centre is the mean energy of the middle 80% of its filled states, over all its element's atoms, and its marks are the means around their 10% and 90% points. Its count includes its share of the bonds, so a formally empty shell has one too.", "Energies are from the Fermi level, and states are counted down to −12 eV, or −17 for Cs 5p, Lu 5d, Te 5s and Te 5p. A shell may have gaps between its marks, so its centre is a mean and needn't be a level. Weight in a distant band can pull a mark far out, and the centre too.", "Densities of states are of both spins, and are converged to about 5%, except beside narrow peaks and in dips. Those at the Fermi level are averaged over about 0.1 eV, so beside a steep edge they take in its tail.", "The empty d shell of Cs isn't projected on, though those of Ca, Sr and Ba are. So the other atoms' figures take in part of that weight, and can read up to about a fifth higher than they would beside one of those three.", "The rest of the states lies in shells that aren't named, such as most elements' outer s, or in no orbital, as between the atoms. Most metals' empty p shells aren't projected on, so their neighbours' counts and shares take in part of that weight.", "The d shell of Lu is wide enough to take in part of the neighbours' states, so its weight in the filled states and at the Fermi level can be too high.", "r²SCAN puts Lu's filled 4f levels too high, so their centre is too shallow.", "These states are calculated without spin–orbit coupling, which would split Cs 5p, Lu 4f and Te 5p."], "values": {"filled_shells": {"Cs 5p": {"electrons_per_atom": 6.0, "centre_eV": -8.34, "lower_mark_eV": -8.7, "upper_mark_eV": -8.2}, "Ag 4d": {"electrons_per_atom": 9.8, "centre_eV": -4.05, "lower_mark_eV": -4.5, "upper_mark_eV": -2.4}, "Lu 5d": {"electrons_per_atom": 2.1, "centre_eV": null, "lower_mark_eV": null, "upper_mark_eV": -0.7}, "Lu 4f": {"electrons_per_atom": 14.0, "centre_eV": -4.65, "lower_mark_eV": -4.7, "upper_mark_eV": -4.6}, "Te 5s": {"electrons_per_atom": 1.8, "centre_eV": -10.42, "lower_mark_eV": -11.0, "upper_mark_eV": -7.9}, "Te 5p": {"electrons_per_atom": 4.6, "centre_eV": -1.71, "lower_mark_eV": -3.9, "upper_mark_eV": -0.3}}, "states_at_the_fermi_level_per_eV_per_atom": 0.38, "mean_states_per_eV_per_atom_in_ranges_from_the_fermi_level": {"−1.5 to 0 eV": 0.97, "−0.3 to 0 eV": 0.81, "0 to 0.3 eV": 0.25, "0 to 1.5 eV": 0.11}, "shares_at_the_fermi_level_percent": {"Te 5p": 82, "Ag 4d": 8, "Lu 5d": 6, "Te 5s": 1, "the rest": 4}, "states_at_the_fermi_level_per_eV_per_atom_of_its_element": {"Ag 4d": 0.19, "Lu 5d": 0.12, "Lu 4f": 0.005, "Te 5s": 0.004, "Te 5p": 0.62}}, "structure": {"cell": {"a": 4.187, "b": 17.36, "c": 11.302}, "sites": [["Cs", "4c", 0, 0.2484, 0.25], ["Ag", "4c", 0, 0.5394, 0.25], ["Lu", "4a", 0, 0, 0], ["Te", "4c", 0, 0.9334, 0.25], ["Te", "8f", 0, 0.3781, 0.5422]], "relaxed_in": "r²SCAN+rVV10", "starting_structure": "a calculated one from the Open Quantum Materials Database"}, "ground_state": {"method": "r²SCAN+rVV10", "program": "our DFT code", "energy_above_hull_meV_per_atom": 38, "magnetic_order": "none"}, "notes_on_the_results": {"notes": ["Part of Lu 5d lies far down, among the s bands, which pull its lower mark down to −9.9 eV, and can pull its centre too, which comes out at −2.71 eV, so neither is given as a value.", "Within 1.5 eV of the Fermi level the density of states, per eV and atom and averaged over about 0.1 eV, is highest (1.19) at −0.85 eV. It stays above half of that from −2.12 to −0.08 eV, which reaches beyond those 1.5 eV. Within 1.5 eV of the Fermi level it is lowest (0.000) at the upper end of that range."]}, "run_times": {"this_property": ["Our DFT code, r²SCAN+rVV10 single point with density of states (12 atoms, 324 k-points, 1,536-point k-mesh for the density of states): 1.9 min on 16 vCPUs (Intel Xeon)."]}}